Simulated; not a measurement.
{"formula": "Sr12MgAg5", "space_group": "Immm", "property": "orbital make-up of the electronic states", "method": {"name": "r²SCAN, with Löwdin's projections of the states", "program": "our DFT code", "known_error": "In our tests on 61 crystals, our DFT code and VASP agreed within 0.05 eV on a centre and 1 point on a share nine times in ten, but another choice of orbitals often changes a share by 10 to 60% of itself, and typically moves a centre by 0.1 eV, or by 0.3 for an early metal's d and 0.7 for a metal's p."}, "notes": ["Our DFT code projects the states on free atoms' orbitals, made orthogonal by Löwdin's method, and our own script averages over energy, so counts and shares are approximate.", "A shell's centre is the mean energy of the middle 80% of its filled states, over all its element's atoms, and its marks are the means around their 10% and 90% points. Its count includes its share of the bonds, so a formally empty shell has one too.", "Energies are from the Fermi level, and states are counted down to −12 eV. A shell may have gaps between its marks, so its centre is a mean and needn't be a level. Weight in a distant band can pull a mark far out, and the centre too.", "Densities of states are of both spins, and are converged to about 5%, except beside narrow peaks and in dips. Those at the Fermi level are averaged over about 0.1 eV, so beside a steep edge they take in its tail.", "The rest of the states lies in shells that aren't named, such as most elements' outer s, or in no orbital, as between the atoms. Most metals' empty p shells aren't projected on, so their neighbours' counts and shares take in part of that weight.", "The empty d shell of Sr is projected on for the shares, and not for the counts.", "The d shell of Sr is wide enough to take in part of the neighbours' states, so its weight at the Fermi level can be too high.", "The remaining notes are on the crystal's structure and ground state.", "r²SCAN can give a metal moments that are too large, or that the real one lacks, and can choose the wrong order."], "values": {"filled_shells": {"Ag 4d": {"electrons_per_atom": 9.9, "centre_eV": -4.99, "lower_mark_eV": -5.4, "upper_mark_eV": -4.6}}, "states_at_the_fermi_level_per_eV_per_atom": 0.74, "mean_states_per_eV_per_atom_in_ranges_from_the_fermi_level": {"−1.5 to 0 eV": 0.54, "−0.3 to 0 eV": 0.71, "0 to 0.3 eV": 0.99, "0 to 1.5 eV": 1.04}, "shares_at_the_fermi_level_percent": {"Sr 4d": 69, "Ag 4d": 1, "the rest": 30}, "states_at_the_fermi_level_per_eV_per_atom_of_its_element": {"Sr 4d": 0.77, "Ag 4d": 0.021}}, "structure": {"cell": {"a": 10.722, "b": 11.084, "c": 11.928}, "sites": [["Sr", "8l", 0, 0.1903, 0.2715], ["Sr", "8m", 0.3049, 0, 0.1719], ["Sr", "8n", 0.2146, 0.3192, 0], ["Mg", "2a", 0, 0, 0], ["Ag", "2c", 0.5, 0.5, 0], ["Ag", "4h", 0, 0.3608, 0.5], ["Ag", "4j", 0.5, 0, 0.3804]], "relaxed_in": "r²SCAN", "starting_structure": "a calculated one from the Alexandria database"}, "ground_state": {"method": "r²SCAN", "program": "our DFT code", "energy_above_hull_meV_per_atom": 20, "magnetic_order": "ferromagnetic"}, "notes_on_the_results": {"notes": ["Within 1.5 eV of the Fermi level the density of states, per eV and atom and averaged over about 0.1 eV, is highest (1.27) at +0.35 eV. Within 1.5 eV of the Fermi level it is lowest (0.32) at −1.20 eV."]}, "run_times": {"this_property": ["Our DFT code, r²SCAN single point with density of states, 4 runs (18 atoms, 5×5×5 k-mesh, 9×9×9 k-mesh for the density of states, spin-polarised): 3.0 to 4.4 min each on 16 vCPUs (AMD EPYC), summing to 15 min.", "Of these, the runs added for the analysis of the shells (methods run: r²SCAN) used 2.0 vCPU-hours.", "Of these, the runs added for the analysis of the Fermi level (methods run: r²SCAN) used 2.0 vCPU-hours.", "A calculation may also rest on runs that weren't added for it."]}}